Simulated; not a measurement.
{"formula": "Tl5Te2Br", "space_group": "I4/mcm", "property": "band gap under pressure", "method": {"name": "r²SCAN+rVV10, from cells of slightly less and more volume with the shape and atoms relaxed, at 0 K", "program": "dft", "known_error": "In our tests of r²SCAN on nine mostly stiff crystals without moments, the gap's dE/d ln V was on average 1.0 eV from the measured one and its dE/dP 7 meV per GPa, though a soft crystal's error per GPa can be many times that."}, "notes": ["The remaining notes are on the crystal's structure and ground state.", "The ground state's two gaps alone don't show whether spin–orbit coupling has inverted the bands.", "With spin–orbit coupling a gap in r²SCAN+rVV10 is usually too narrow, unless the bands are inverted, so it needn't be nearer the real one than the gap without."], "caution": "Some of these results are doubtful; see the notes after them.", "structure": {"cell": {"a": 9.011, "c": 12.923}, "sites": [["Tl", "4c", 0, 0, 0], ["Tl", "16l", 0.1474, 0.6474, 0.1542], ["Te", "8h", 0.3437, 0.8437, 0], ["Br", "4a", 0, 0, 0.25]], "relaxed_in": "r²SCAN+rVV10", "starting_structure": "a calculated one from the Materials Project"}, "values": {"gap_slope_with_pressure_meV_per_GPa": -161, "gap_slope_with_log_volume_eV": 4.08, "least_direct_gap_slope_with_log_volume_eV": 4.08, "hydrostatic_bulk_modulus_GPa": 25.3}, "ground_state": {"method": "r²SCAN+rVV10", "program": "dft", "energy_above_hull_meV_per_atom": 0, "band_gap_eV": 0.22, "band_gap_with_spin_orbit_eV": 0.07, "magnetic_order": "none"}, "notes_on_the_results": {"notes": ["With 1% less and more volume (steps of 0.01 in ln V), and the shape and atoms relaxed, the pressure changes by +0.26 and −0.25 GPa, which is a bulk modulus of 25.3 GPa. Each 1% of volume changes a by 0.30% and c by 0.39%.", "The r²SCAN+rVV10 gap changes by −41 meV when squeezed and by +40 meV when stretched, so dE/d ln V is 4.08 eV and dE/dP is −161.4 meV per GPa.", "The gap stays direct, so the least direct gap has nearly the same slope.", "Spin–orbit coupling more than halves the gap in r²SCAN+rVV10, so these values, which leave it out, may be far off.", "The remaining notes are on the crystal's structure and ground state.", "In r²SCAN+rVV10, a gap as narrow as this crystal's is often half the real one, or less."]}, "run_times": {"this_property": ["r²SCAN+rVV10 relaxation in a fixed cell, 5 runs (16 atoms, 75 k-points): from 5 s (1 step) to 14 s (3 steps) on 16 vCPUs (AMD EPYC), summing to 49 s.", "r²SCAN+rVV10 single point with band energies, 3 runs (16 atoms, 75 k-points, bands at 34 k-points): 11 to 13 s each on 16 vCPUs (AMD EPYC), summing to 37 s.", "Together these used 23 vCPU-minutes."]}}